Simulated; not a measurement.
{"formula": "PtTe1.48S0.52", "space_group": "P-3m1", "property": "random alloy", "of": {"alloy": "Pt(Te1-xSx)2", "x": 0.26}, "method": {"name": "r²SCAN+rVV10 on a special quasirandom cell of 75 atoms, at 0 K and without the entropy of mixing", "program": "The DFT code, and icet 4.0 for the arrangement", "known_error": "We have no test on such alloys, and in our tests on eight alloys of two metals, the mixing energy missed the measured or fitted one by 17 meV per atom on average, and by 48 in Cu–Au."}, "notes": ["Those differ slightly, which adds to the error of any difference between the runs, and can by itself fail a check.", "Neither end member was found to have moments, and the cell was calculated without spin.", "The distances are means over each shared site's 3 nearest atoms."], "structure": {"cell": {"a": 3.905, "c": 5.399}, "sites": [["Pt", "1a", 0, 0, 0], [{"Te": 0.74, "S": 0.26}, "2d", "1/3", "2/3", 0.2471]], "relaxed_in": "r²SCAN+rVV10", "starting_structure": "one between the relaxed PtTe2 and PtS2, both begun in the structure of PtTe2, which is a measured one from the Crystallography Open Database"}, "values": {"mixing_energy_meV_per_atom": 48.0, "interaction_parameter_eV_per_shared_site": 0.374, "formation_energy_eV_per_atom": -0.383, "density_g_per_cm3": 9.33, "volume_Å3_per_atom": 23.76, "volume_above_vegards_law_percent": 2.2, "mean_nearest_neighbour_distances_Å": {"Pt–Te": 2.68, "Pt–S": 2.47}}, "ground_state": {"method": "r²SCAN+rVV10", "program": "dft", "energy_above_hull_meV_per_atom": 48}, "notes_on_the_results": {"notes": ["The cell has no gap in r²SCAN+rVV10, so HSE06 wasn't run.", "The mixing energy takes the end members on the cell's own k-points, and would be 48.3 meV per atom with them on their usual meshes. In our tests on small cells of metals, the k-points left errors of up to 4 meV per atom in the mixing energy.", "The structure is the supercell's average, in PtTe2's symmetry, and the atoms lie up to 0.45 Å from its sites. A learned potential took the relaxation's first steps, and DFT finished it.", "The formation energy is relative to fcc Pt, orthorhombic S₈ and trigonal Te."]}, "run_times": {"this_property": ["r²SCAN+rVV10 single point, 10 runs (3 atoms): from 4 s (144 k-points, spin-polarised) to 9 s (240 k-points, spin-polarised) on 4 vCPUs, summing to 66 s.", "r²SCAN+rVV10 single point, 3 runs: from 11 s (3 atoms, 1,500 k-points) to 5.0 min (75 atoms, 60 k-points) on 16 vCPUs (AMD EPYC), summing to 5.5 min.", "r²SCAN+rVV10 relaxation, 7 runs (3 atoms): from 5 s (240 k-points, 2 steps) to 58 s (3,757 k-points, 6 steps) on 4 vCPUs, summing to 1.8 min.", "r²SCAN+rVV10 relaxation (75 atoms, 2×2×2 k-mesh, 6 steps): 2.2 min on 16 vCPUs (AMD EPYC).", "r²SCAN+rVV10 single point with band energies, 5 runs (3 atoms): from 5 s (450 k-points, bands at 47 k-points) to 9 s (450 k-points, bands at 232 k-points) on 4 vCPUs (AMD EPYC), summing to 34 s.", "r²SCAN+rVV10 single point with density of states (3 atoms, 2,156 k-points): 14 s on 4 vCPUs (Intel Xeon Platinum 8488C).", "r²SCAN+rVV10+SOC single point with density of states (3 atoms, 2,156 k-points): 9 s on 16 vCPUs (AMD EPYC).", "The learned potential PET-MAD, first guess at the structure, which DFT may not use (3 atoms): 11 s on 4 vCPUs (Intel Xeon).", "The learned potential PET-MAD, relaxations of the shaken end members, with the choice of their supercell (75 atoms): 40 s on 4 vCPUs (AMD EPYC).", "HSE06 single point with band energies (3 atoms, 240 k-points, bands at 6 k-points): 53 s on 16 vCPUs (Intel Xeon).", "HSE06 single point with band energies, 2 runs (3 atoms, bands at 6 k-points): 9 s (25 k-points) and 12 s (288 k-points) on 16 vCPUs (AMD EPYC).", "icet and the learned potential PET-MAD, search for a special quasirandom structure, and its relaxation to start DFT from (75 atoms): 49 s on 4 vCPUs (AMD EPYC).", "r²SCAN+rVV10+SOC single point with band energies (3 atoms, 25 k-points, bands at 6 k-points): 9 s on 4 vCPUs (AMD EPYC).", "Together these used 2.8 vCPU-hours.", "Of these, the runs added for a random alloy's supercell (methods run: r²SCAN+rVV10, a learned potential, HSE06, r²SCAN+rVV10+SOC) used 2.7 vCPU-hours.", "A calculation may also rest on runs that weren't added for it.", "Its runs, timed or not, include those on its pure end members."]}}